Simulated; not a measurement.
{"material": "amorphous ZnSnO₃", "defect": "Al in place of Zn", "method": "These results are calculated by density functional theory, in the hybrid HSE06 unless a key names another functional. The film is modelled by 6 periodic cells, with no surface, which were chosen from 8 for a low energy and a wide gap. First the learned potential PET-MAD-S 1.6 quenched them from the melt at about 60 K/ps, with springs to keep hot anions from pairing. r²SCAN then aged each by keeping whichever of over 100 local disturbances lowered it, and r²SCAN+rVV10 relaxed it to zero stress. Plain r²SCAN then relaxed its atoms once more. Each site is a random Zn atom of a cell. The film only relaxes about the defect, and isn't melted or annealed with it, so an impurity that was there during growth may be bonded otherwise. Our plane-wave PAW DFT code relaxed each charge at fixed volume and spin, first in r²SCAN (500 eV) from distorted starts and from the neighbouring charges' structures, and then in HSE06 (450 eV) from the best of those, at the k-point (¼, ¼, ¼), with Γ too for the band edges. Spin–orbit coupling and zero-point motion are left out. Charged cells have Kumagai and Oba's correction, and vertical levels that of Gake et al., both in our own code, with the film's dielectric constants from perturbation theory in r²SCAN, at Γ in one to three of its cells.", "known_error": "In our tests, mostly on vacancies, H and main-group guests in oxides and nitrides, a site's thermodynamic level in HSE06 moved by 0.05 eV in VASP at the same structures (root mean square), by 0.2 in a cell four times as large, and by 0.2 with 60% more starts, which moved a mean of six sites by 0.1. Most hardly moved, and a few by 1 eV or more. Those starts moved HSE06's vertical levels by 0.4 eV, and formation energies in both HSE06 and r²SCAN by 0.2, apart from two sites in Si₃N₄. Where we compared them, HSE06's gaps of such cells lay from about 1.5 eV under measured ones (SiO₂ and AlN) to about 1 over (Nb₂O₅), so whether a level near an edge is in a real film's gap isn't settled.", "check_against_measurements": "In HSE06, eleven vertical levels in amorphous oxides were 0.9 eV from measured absorption, photoemission and detrapping energies (root mean square), which misses our bar of 0.6, though an absorption also has the attraction that these leave out. The error in a change was 1.2 eV, against 2.1 for predicting none. HSE06's thermodynamic levels in two silicate glasses failed against redox potentials in melts: under 80% of pairs were in order, and changes were worse than predicting none. A melt compensates each charge and these cells don't, and the errors follow the defect's charge, by about 1 eV for each unit.", "definitions": "A level is the Fermi level at which two relaxed charges are equal in energy, whatever barrier lies between them. A vertical level keeps the atoms of its first charge, and has no attraction between electron and hole. Each method's edges are its own highest filled and lowest empty levels of the same cell with nothing added. They can be tail states, and they and the film's own traps can lie on the miscoordinated atoms that a fast quench leaves. U is the level at which a charge gains an electron less that at which it loses one. It is given only at sites where every carrier is on or beside the defect, and the spin on the Al changes in both steps with no bond between anions made or broken, so its mean needn't be the difference of the mean levels. A carrier counts as spread if under about half of it lies in a sphere of 15 atoms' volume. So small a cell can't hold a shallow, hydrogen-like state. A state with no unpaired electron is spin-restricted. Each method has its own state of each charge, which is the lowest that it found, except that one with a spread carrier has to be 0.7 eV lower to count, and one with a carrier trapped elsewhere 0.5 eV. Charges that weren't tried can be lower, as the film itself can trap further carriers. A bond is any contact within 0.45 Å of the covalent radii's sum that no third atom bridges at over 80°. Formation energies have the Fermi level at the method's own valence edge, and exchange atoms with fcc Al and hcp Zn. They leave out what the glass itself gained, where undoing the defect shows a gain. If the Al held all the change, its formal valence would be the charge plus 2. An atom's spin or share is that in its Voronoi cell.", "charges_tried": ["+1", "0"], "site": "3 of 6", "place_angstrom": [6.99, 3.27, 9.94], "bonds_of_the_Zn_that_was_there_in_r2scan": "O at 1.93, O at 1.94, O at 2.04, O at 2.14 Å", "the_host_cells_atoms_by_number_of_bonds_in_r2scan": {"O": {"2": 1, "3": 41, "4": 21}, "Sn": {"5": 8, "6": 13}, "Zn": {"3": 1, "4": 14, "5": 4, "6": 2}}, "structure_before_relaxing_made_from_the_r2scan_host": {"lattice_angstrom": [[10.747, 0.144, -0.182], [0.147, 10.526, 0.049], [-0.184, 0.046, 11.18]], "positions_angstrom": {"O1": [6.82, 2.32, 3.03], "O2": [4.35, 3.52, 1.99], "O3": [1.56, 0.94, 6.04], "O4": [7.08, 4.97, 2.16], "O5": [7.14, 5.18, 10.19], "O6": [6.42, 7.55, 11.11], "O7": [0.71, 6.9, 3.34], "O8": [3.23, 8.12, 7.2], "O9": [0.74, 7.63, 8.94], "O10": [10.51, 2.65, 7.23], "O11": [6.97, 9.9, 4.93], "O12": [10.38, 9.88, 4.13], "O13": [8.14, 3.71, 7.45], "O14": [9.22, 7.09, 1.08], "O15": [3.57, 2.72, 4.44], "O16": [8.65, 7.45, 4.79], "O17": [3.98, 8.42, 2.37], "O18": [5.56, 3.56, 8.51], "O19": [9.0, 10.28, 1.5], "O20": [3.34, 8.8, 10.35], "O21": [5.9, 2.5, 5.88], "O22": [1.92, 6.29, 5.55], "O23": [2.6, 9.15, 4.46], "O24": [1.3, 2.21, 9.91], "O25": [6.49, 4.95, 4.73], "O26": [5.84, 9.94, 0.78], "O27": [9.66, 2.1, 3.39], "O28": [3.05, 2.8, 7.58], "O29": [10.32, 4.84, 9.75], "O30": [8.89, 2.28, 9.84], "O31": [3.14, 5.52, 3.11], "O32": [10.57, 8.87, 6.55], "O33": [1.15, 9.35, 1.92], "O34": [1.94, 5.27, 8.32], "O35": [4.54, 6.24, 0.67], "O36": [6.33, 1.92, 11.17], "O37": [4.6, 0.31, 3.54], "O38": [4.3, 4.94, 6.59], "O39": [1.01, 3.81, 4.9], "O40": [1.94, 10.29, 8.63], "O41": [1.55, 3.63, 1.38], "O42": [9.92, 10.72, 8.69], "O43": [3.38, 4.0, 10.57], "O44": [7.91, 9.71, 10.26], "O45": [10.13, 5.88, 6.5], "O46": [10.47, 9.08, 10.67], "O47": [4.6, 10.59, 6.8], "O48": [6.67, 6.29, 7.18], "O49": [10.79, 1.36, 0.62], "O50": [6.79, 7.93, 2.67], "O51": [8.1, 8.82, 7.16], "O52": [8.65, 0.95, 5.89], "O53": [4.24, 0.82, 9.42], "O54": [1.63, 6.42, 0.53], "O55": [9.17, 5.02, 3.72], "O56": [5.76, 8.98, 8.79], "O57": [9.34, 3.94, 0.85], "O58": [4.66, 6.38, 8.94], "O59": [1.47, 1.1, 3.34], "O60": [4.83, 7.46, 4.8], "O61": [6.83, 0.99, 8.24], "O62": [3.39, 1.13, 1.27], "O63": [8.62, 7.1, 9.06], "Sn64": [8.69, 1.75, 7.75], "Sn65": [4.8, 8.21, 0.55], "Sn66": [8.45, 3.46, 2.54], "Sn67": [10.47, 0.45, 2.45], "Sn68": [0.3, 7.62, 1.49], "Sn69": [7.52, 6.29, 3.62], "Sn70": [10.86, 5.73, 4.62], "Sn71": [1.47, 1.63, 7.98], "Sn72": [6.08, 0.25, 10.08], "Sn73": [10.66, 3.22, 10.93], "Sn74": [2.84, 7.24, 4.0], "Sn75": [9.73, 8.71, 8.5], "Sn76": [3.09, 5.03, 1.15], "Sn77": [2.69, 2.49, 2.64], "Sn78": [3.8, 9.54, 8.42], "Sn79": [9.28, 0.36, 10.7], "Sn80": [6.56, 6.97, 9.16], "Sn81": [8.96, 9.43, 5.39], "Sn82": [5.5, 9.03, 3.79], "Sn83": [6.33, 4.29, 6.68], "Sn84": [3.76, 4.58, 8.67], "Zn85": [6.49, 9.94, 7.06], "Zn86": [1.63, 7.0, 7.34], "Zn87": [8.45, 6.78, 6.69], "Zn88": [1.22, 9.57, 5.7], "Zn89": [3.29, 12.52, 10.73], "Zn90": [3.48, 0.83, 5.2], "Zn91": [1.49, 9.11, 10.17], "Zn92": [2.88, 10.1, 2.59], "Zn93": [0.2, 2.08, 5.11], "Zn94": [7.9, 8.67, 1.0], "Zn95": [4.91, 1.86, 7.58], "Zn96": [9.08, 5.74, -0.34], "Zn97": [4.62, 6.89, 6.7], "Zn98": [2.78, 4.05, 5.71], "Zn99": [1.08, 5.97, 9.87], "Zn100": [5.31, 3.67, 3.74], "Zn101": [7.03, 1.41, 4.76], "Zn102": [5.46, 1.4, 1.66], "Zn103": [10.04, 4.49, 7.8], "Zn104": [6.26, 5.5, 0.57], "Al105": [6.99, 3.27, 9.94]}}, "gap_in_hse06_ev": 2.51, "gap_in_r2scan_ev": 1.28, "levels": [{"charges": "+1/0", "above_valence_edge_in_hse06_ev": null, "below_conduction_edge_in_hse06_ev": null, "notes_on_hse06": ["Here there is no value, as a carrier is spread over the cell at charge 0."]}], "states_in_hse06": [{"charge": "+1", "unpaired_electrons": 0, "lowest_of_the_charges_tried_at_fermi_levels": "throughout the gap", "formation_energy_in_r2scan_ev": -4.9, "correction_included_in_hse06_ev": 0.06, "bonds_of_the_added_Al": "O at 1.80, O at 1.84, O at 1.88, O at 2.01, O at 2.03 Å", "unpaired_electrons_tried_in_either_method": [0], "starts": {"HSE06": 1, "r²SCAN": 7}, "largest_force_ev_per_angstrom": 0.02, "relaxed_positions_of_atoms_that_moved_over_0.15_angstrom": {"O1": [6.9, 2.24, 2.78], "O2": [4.4, 3.67, 1.93], "O5": [7.15, 4.99, 10.19], "O13": [7.98, 3.64, 7.8], "O15": [3.63, 2.93, 4.38], "O31": [3.29, 5.63, 3.1], "O36": [6.33, 2.15, 10.82], "O37": [4.59, 0.32, 3.76], "O39": [0.92, 3.74, 5.04], "O52": [8.93, 0.98, 5.91], "O59": [1.62, 1.03, 3.25], "O62": [3.6, 1.24, 1.27], "Zn88": [1.07, 9.56, 5.69], "Zn90": [3.22, 0.45, 5.22], "Zn92": [2.92, 10.14, 2.42], "Zn93": [-0.1, 2.06, 5.31], "Zn98": [2.7, 3.87, 5.84], "Zn100": [4.85, 4.45, 3.73], "Zn101": [6.21, 1.44, 4.4], "Zn102": [5.56, 2.05, 1.36], "Al105": [7.09, 3.3, 9.59]}}, {"charge": "0", "unpaired_electrons": 1, "carriers": "some spread over the cell", "bonds_of_the_added_Al": "O at 1.80, O at 1.84, O at 1.88, O at 2.00, O at 2.03 Å", "atoms_with_most_spin": [{"atom": "Sn69", "spin": 0.03, "from_the_added_atom_angstrom": 6.0, "bonds": "O at 1.99, O at 2.00, O at 2.04, O at 2.06, O at 2.06 Å"}], "other_minima": [{"uncorrected_energy_over_this_in_hse06_ev": 0.08, "unpaired_electrons": 1}], "unpaired_electrons_tried_in_either_method": [1], "starts": {"HSE06": 3, "r²SCAN": 17}, "largest_force_ev_per_angstrom": 0.021, "relaxed_positions_of_atoms_that_moved_over_0.15_angstrom": {"O1": [6.9, 2.22, 2.77], "O2": [4.41, 3.65, 1.92], "O5": [7.15, 4.99, 10.18], "O13": [7.98, 3.64, 7.79], "O15": [3.64, 2.93, 4.39], "O31": [3.29, 5.62, 3.1], "O36": [6.33, 2.15, 10.81], "O37": [4.58, 0.33, 3.76], "O39": [0.92, 3.74, 5.04], "O52": [8.93, 0.99, 5.9], "O59": [1.62, 1.03, 3.26], "O62": [3.59, 1.23, 1.27], "Zn88": [1.07, 9.56, 5.69], "Zn90": [3.22, 0.46, 5.21], "Zn92": [2.92, 10.14, 2.41], "Zn93": [-0.1, 2.06, 5.31], "Zn98": [2.7, 3.89, 5.84], "Zn100": [4.86, 4.44, 3.72], "Zn101": [6.2, 1.43, 4.4], "Zn102": [5.56, 2.03, 1.36], "Al105": [7.09, 3.3, 9.59]}}]}